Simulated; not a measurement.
{"formula": "Mn3FeB4", "space_group": "Pm", "property": "surface energy and work function", "of": {"face": "(0 0 1)", "terminations": ["Fe, with B at 0.77 Å beneath it as cut", "Mn, with B at 0.79 Å, B at 1.16 Å, Mn at 1.93 Å and Mn at 2.77 Å beneath it as cut"]}, "method": {"name": "r²SCAN on a slab", "program": "dft", "known_error": "In our r²SCAN tests on four faces of Fe and Ni, work functions were 0.25 to 1.0 eV too low, and Fe's mean surface energy matched measurement; other magnets' are untested."}, "notes": ["The slab was started in the crystal's magnetic order, and no other was tried at the face.", "The surface stress is rough: in our test on one face of a metal, it went from 0.8 to 1.9 N/m with the mesh and the thickness.", "The moments are sizes, for each element's outermost atoms, however deep those lie. Each is within a sphere whose radius is about 0.4 of its atom's shortest bond, so a change in that bond at the face changes the value by that alone.", "The cut breaks 41.5 Mn–Fe (2.65 to 2.94 Å), 24.9 Fe–B (2.18 to 2.20 Å), 24.9 Mn–B (2.16 to 2.20 Å) and 8.3 Mn–Mn (2.92 Å) bonds per nm², for the two new faces together.", "The slab's two sides differ, so its energy and stress are their means, and any pair of numbers is in the order of the terminations.", "The slab is bare and stoichiometric. A learned potential (PET-OMat) chose its cut and starting positions, from which r²SCAN relaxed it, with its middle held. A reconstruction may have been missed, and no other thickness was tried.", "The remaining notes are on the crystal's structure and ground state.", "r²SCAN puts the magnetic metals Cr, Fe and Co too low in energy beside many of their compounds, so one that has been made can seem unstable, most of all where that element is among its competing phases.", "r²SCAN can give a metal moments that are too large, or that the real one lacks, and can choose the wrong order."], "structure": {"cell": {"a": 4.091, "b": 2.943, "c": 5.496, "beta": 90.03}, "sites": [["Mn", "1a", 0, 0, 0], ["Mn", "1a", 0.2561, 0, 0.4961], ["Mn", "1b", 0.4995, 0.5, 0.848], ["Fe", "1b", 0.7565, 0.5, 0.3484], ["B", "1a", 0.4948, 0, 0.1378], ["B", "1a", 0.7616, 0, 0.6402], ["B", "1b", 0.2639, 0.5, 0.2076], ["B", "1b", 0.9944, 0.5, 0.7077]], "relaxed_in": "r²SCAN", "starting_structure": "a calculated one from the Open Quantum Materials Database", "slab": {"atoms": 16, "thickness_A": 11.0, "surface_cell": {"a": 2.94, "b": 4.09, "gamma": 90.0}}}, "values": {"mean_surface_energy_J_per_m2": 3.06, "work_function_eV": [3.62, 3.43], "mean_tensile_surface_stress_averaged_over_directions_N_per_m": -0.3, "outer_atoms_move_out_from_slab_middle_A": [{"Fe": -0.23}, {"Mn": -0.1}], "moment_within_spheres_of_topmost_atoms_μB": [{"Fe": 2.45, "Mn": 1.99}, {"Fe": 2.03, "Mn": 3.1}], "their_moment_within_spheres_in_the_crystal_μB": [{"Fe": 2.01, "Mn": 2.26}, {"Fe": 2.01, "Mn": 2.23}]}, "ground_state": {"method": "r²SCAN", "program": "dft", "energy_above_hull_meV_per_atom": 3, "magnetic_order": "ferromagnetic"}, "notes_on_the_results": {"notes": ["Another cut of this face gives 2.99 J/m², as the mean of its two sides."]}, "run_times": {"this_property": ["The learned potential PET-OMat, first guess at the structure, which DFT may not use (8 atoms): 9 s on 4 vCPUs (AMD EPYC).", "The learned potential PET-OMat, screening and relaxations of candidate slabs, 3 runs (at most 96 atoms): from 48 s (1 face) to 4.5 min (15 faces) on 16 vCPUs (AMD EPYC), summing to 6.2 min.", "r²SCAN relaxation in a fixed cell, 5 runs (spin-polarised, cell with vacuum): from 38 s (16 atoms, 117 k-points, 5 steps) to 6.6 min (48 atoms, 52 k-points, 6 steps) on 16 vCPUs (Intel Xeon), summing to 14 min.", "r²SCAN single point, 9 runs (spin-polarised): from 57 s (8 atoms, 3,040 k-points) to 6.9 min (48 atoms, 98 k-points, cell with vacuum) on 16 vCPUs (Intel Xeon), summing to 23 min.", "Together these used 12 vCPU-hours.", "These runs were for 5 cuts of its faces together."]}}